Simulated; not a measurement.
{"formula": "Cs2(N3)I", "space_group": "P4/mbm", "property": "Bader charges", "method": {"name": "r²SCAN+rVV10, with Bader's analysis of the density", "program": "our DFT code", "known_error": "In our tests on over 100 crystals, our DFT code's and VASP's mean charges of an element differed by 0.01 e in the median, and by about 0.3 e at most, in perchlorates, where our DFT code's match a calculation with all the electrons."}, "notes": ["Sites are numbered by element in the order of the structure's list, and are given only where an element's atoms differ by 0.05 e or more.", "A Bader charge is not an oxidation state: in a salt it's usually smaller, and in an alloy it also counts how the atoms share the space.", "Our own script averages the atoms' charges, and gives any maximum of the density on a bond between two like atoms of a non-metal or metalloid to those atoms.", "The values leave out spin–orbit coupling.", "The remaining notes are on the crystal's structure and ground state.", "r²SCAN makes azides too stable beside N₂. So an azide can seem stable though the real one would release energy by giving off N₂.", "The gap in r²SCAN+rVV10 is typically 20 to 30% too narrow, by our tests.", "With spin–orbit coupling a gap in r²SCAN+rVV10 is usually too narrow, so it needn't be nearer the real one than the gap without."], "structure": {"cell": {"a": 6.471, "c": 8.374}, "sites": [["Cs", "4e", 0, 0, 0.2606], ["N", "2c", 0, 0.5, 0.5], ["N", "4h", 0.1287, 0.6287, 0.5], ["I", "2d", 0, 0.5, 0]], "relaxed_in": "r²SCAN+rVV10", "starting_structure": "a calculated one from the Alexandria database"}, "values": {"mean_charges_e": {"Cs": 0.84, "N": -0.29, "I": -0.79}, "charges_of_unlike_sites_e": {"N1": -0.25, "N2": -0.31}, "mean_basin_volumes_Å3": {"Cs": 37.2, "N": 15.6, "I": 54.2}}, "ground_state": {"method": "r²SCAN+rVV10", "program": "our DFT code", "energy_above_hull_meV_per_atom": 0, "magnetic_order": "none"}, "run_times": {"this_property": ["Our DFT code, r²SCAN+rVV10 single point with Bader charges (12 atoms, 96 k-points): 31 s on 4 vCPUs (Intel Xeon)."]}}